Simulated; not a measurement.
{"formula": "RbSn", "space_group": "I4_1/acd", "property": "Mössbauer parameters", "of": {"nucleus": "119Sn"}, "method": {"name": "r²SCAN", "program": "dft", "known_error": "In our tests its isomer shifts missed 27 measured ones by 0.12 mm/s on average, and its splittings were typically a quarter off, and too large for tin(II)."}, "notes": ["The parameters are for atoms at rest. Velocities are for the γ ray of 23.87 keV. The splitting has the sign of eQVzz, for the excited level's tabulated quadrupole moment Q of −132 mb (Stone, IAEA, INDC(NDS)-0833, 2021).", "The isomer shift is against CaSnO₃ or SnO₂, from the density at the nucleus by a straight line that is fitted to the measured shifts of 27 sites. How well it ranks similar crystals hasn't been tested.", "Spin–orbit coupling is left out, which can move the gradients at and beside Sn. In our tests it moved some heavy elements' by next to nothing, and Bi's in Bi₂Se₃ by over half.", "The remaining notes are on the crystal's structure and ground state.", "The gap in r²SCAN is typically 20 to 30% too narrow, by our tests."], "structure": {"origin_choice": 2, "cell": {"a": 11.83, "c": 19.377}, "sites": [["Rb", "16e", 0.14, 0, 0.25], ["Rb", "16f", 0.1214, 0.3714, 0.125], ["Sn", "32g", 0.064, 0.1423, 0.4289]], "relaxed_in": "r²SCAN", "starting_structure": "a measured one from the Crystallography Open Database"}, "values": {"sites": {"Sn": {"isomer_shift_mm_per_s": 2.29, "quadrupole_splitting_mm_per_s": 0.43, "Vzz_1e21_V_per_m2": -4.77, "asymmetry": 0.73, "Vzz_axis": "at 34° to its shortest bond (to Sn)"}}}, "ground_state": {"method": "r²SCAN", "program": "dft", "energy_above_hull_meV_per_atom": 0, "magnetic_order": "none"}, "notes_on_the_results": {"notes": ["By Löwdin's projections, Sn's valence shell holds 1.63 s and 2.99 p electrons, of which the p orbital along the axis of Vzz holds 1.05 electrons, and the two across it 0.97 each on average. These counts move charge from anions to cations, so they compare only between sites with like neighbours, and to about 0.03 electron. In our tests an imbalance of under 0.2 electron followed the gradient poorly. In a few test crystals an s electron was worth about +3.6 mm/s of shift, and a p electron −0.4."]}, "run_times": {"this_property": ["r²SCAN single point with electric field gradients (32 atoms, 32 k-points): 20 s on 16 vCPUs (AMD EPYC).", "r²SCAN single point (32 atoms, 32 k-points): 29 s on 16 vCPUs (AMD EPYC).", "Together these used 13 vCPU-minutes."]}}